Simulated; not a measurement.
{"formula": "Eu", "space_group": "P6_3/mmc", "property": "Bader charges", "method": {"name": "r²SCAN, with Bader's analysis of the density", "program": "our DFT code", "known_error": "In our tests on over 100 crystals, our DFT code's and VASP's mean charges of an element differed by 0.01 e in the median, and by about 0.3 e at most, in perchlorates, where our DFT code's match a calculation with all the electrons."}, "notes": ["A Bader charge is not an oxidation state: in a salt it's usually smaller, and in an alloy it also counts how the atoms share the space.", "Our own script averages the atoms' charges, and gives any maximum of the density on a bond between two like atoms of a non-metal or metalloid to those atoms.", "Electrons between the atoms, as in an electride, count as an atom's unless the density has a maximum there.", "The remaining notes are on the crystal's structure and ground state.", "r²SCAN puts Eu's filled 4f levels too high, which narrows the gap of a compound of divalent Eu or closes it, and its volume can be 5% too small.", "r²SCAN can choose the wrong magnetic order in a metal."], "caution": "The crystal's structure or ground state is in some doubt; see the notes after the results.", "values": {"mean_charges_e": {"Eu": 0.03}, "mean_basin_volumes_Å3": {"Eu": 42.3}, "electrons_outside_the_atoms_per_formula_unit": 0.03}, "structure": {"cell": {"a": 3.942, "c": 6.344}, "sites": [["Eu", "2c", "1/3", "2/3", 0.25]], "relaxed_in": "r²SCAN", "starting_structure": "a calculated one from the Materials Project"}, "ground_state": {"method": "r²SCAN", "program": "our DFT code", "energy_above_hull_meV_per_atom": 7, "magnetic_order": "antiferromagnetic"}, "notes_on_the_results": {"notes": ["The density has maxima away from the nuclei, whose 0.03 electrons per formula unit belong to no atom.", "The remaining notes are on the crystal's structure and ground state.", "In its magnetic order, a distortion shifts atoms by up to 0.08 Å, which is averaged out in the structure that is given.", "r²SCAN puts another form of this element lower, and its energy above the hull is measured from that."]}, "run_times": {"this_property": ["Our DFT code, r²SCAN single point with Bader charges (4 atoms, 1,734 k-points, spin-polarised): 27 s on 16 vCPUs (AMD EPYC)."]}}